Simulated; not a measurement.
{"material": "amorphous Si₀.₇Ti₀.₃O₂ on monolayer MoS₂", "family": "amorphous insulators on monolayer channels", "design": {"channel": "MoS2", "host": "Si", "guest": "Ti", "share": 0.3, "nitrogen": 0}, "what": "one periodic stack of amorphous Si₀.₇Ti₀.₃O₂ and monolayer MoS₂, with two interfaces", "formula": "Mo12Ti12H8O84S24Si28", "method": "A stack is periodic, with one perfect trigonal prismatic sheet of 12 formula units between the two faces of a film of the insulator. The film was melted and quenched alone by the learned potential PET-MAD, with every mass set to 25 u, and four hydrogens on each face, which extra anions balance (two H₂O in an oxide). Restraints kept it within 21 Å, the anions apart, and each hydrogen on an anion near its face. That potential, with D3's dispersion, laid the sheet on the film and set the stack's height. Then r²SCAN+rVV10 relaxed its atoms for up to about eight steps at Γ, and r²SCAN at one other k-point lined up the sheet and the film's middle by the potentials at their atoms. The insulator's edges are medians over 6 cells of the glass alone, which PET-MAD quenched and r²SCAN relaxed. They are from PBE0 with 1/ε∞ of exact exchange, in one snapshot of PET-MAD's zero-point and 300 K vibrations. The sheet is cut from the 2H crystal, as r²SCAN+rVV10 relaxes that. Its edges are the free sheet's in HSE06, each moved as spin–orbit coupling moves r²SCAN's. The code is our DFT code, but for the crystal, the spin–orbit shifts and the glass's ε∞, which are VASP's.", "check_against_measurements": {"summary": "This method failed its check, against 20 barriers for holes by photoemission on MoS₂ and WS₂ of one or more layers. A change of insulator was 1.31 eV off (root mean square), where 0.5 was allowed and predicting no change gives 1.28. The values were 1.0 eV off, and the worst, one each of TiO₂ and ZnO, 2.5 eV. Three changes of channel on silica were 0.95 eV off, against 0.57. Six conduction edges by internal photoemission were from 0.4 eV too low to 1.4 eV too high. These figures are from before hydrogen was tethered to the anions in the melt. The channel's gap, which the barrier for electrons subtracts, is unchecked, as are the density, the permittivity and the bonds.", "properties": {}}, "caveats": ["The barriers rest on the dipoles of the film's faces, which the potential and the assumed amount of hydrogen set, and the standard errors leave that out. The potential feels no long-range field, and nothing keeps a film unpolarised. So a stack's barriers are for the film's middle, between faces whose own can differ by 2 eV. An insulator that is grown on a sheet may meet it quite differently, and its screening of the sheet's gap isn't included.", "A stack has a gap if r²SCAN gives it over 0.3 eV at its one k-point. The others are averaged in, and the mean is unsound if they are the majority.", "By our own rule, a cell is partly crystallised if its cations' strongest Bragg peak is over half a perfect crystal's. Glassy ones have 0.15 to 0.4 of it, and some lie between.", "The hybrid's gaps of these glasses can miss those of real films by about 2 eV either way. Silica's is 9.9 eV against a measured 8.9 (Afanas'ev and Stesmans, 2000).", "The quick quench leaves defects in some films, such as molecules of water, or silicon with under four anions."], "against_photoemission": "This very pair wasn't compared. In the check's SiO₂ on monolayer MoS₂, the insulator's conduction edge over the channel's valence edge is 1.41 eV above one group's measured value. In the check's SiO₂ on multilayer MoS₂, the insulator's conduction edge over the channel's valence edge is 0.97 eV above one group's measured value. This design may miss by another amount.", "this_stack": {"electron_barrier_ev": 1.208, "hole_barrier_ev": 3.915, "r2scan_gap_at_one_k_point_ev": 1.711}, "mean_of_all_stacks": {"electron_barrier_ev": 1.43, "hole_barrier_ev": 3.693, "percent_with_a_gap": 100.0}, "partly_crystallised": false, "strongest_bragg_peak_of_the_cations": 0.252, "closest_pair_across_without_hydrogen": {"atoms": "S–O", "angstrom": 2.99}, "hydrogens_on_no_anion": 0, "oxygens_with_two_or_more_hydrogens": 0, "silicons_with_under_four_anions": 0, "quench_ps": 13.8, "structure_from_learned_potential": {"lattice_angstrom": [[11.0, 0.0, 0.0], [-5.5, 9.526, 0.0], [0.0, 0.0, 27.315]], "sites_fractional": [["Mo", 0.1818, 0.6642, 0.0561], ["S", 0.849, 0.3326, 0.9996], ["S", 0.8481, 0.3319, 0.1135], ["Mo", 0.3494, 0.9982, 0.0556], ["S", 0.0147, 0.6638, 0.9994], ["S", 0.0156, 0.6649, 0.1132], ["Mo", 0.1832, 0.1647, 0.0566], ["S", 0.8481, 0.8304, 0.9992], ["S", 0.8475, 0.8304, 0.113], ["Mo", 0.3484, 0.4984, 0.0561], ["S", 0.0162, 0.1642, 0.0006], ["S", 0.0155, 0.1645, 0.1134], ["Mo", 0.5151, 0.8307, 0.0557], ["S", 0.1816, 0.498, 0.9994], ["S", 0.1828, 0.4994, 0.1134], ["Mo", 0.5156, 0.3318, 0.0561], ["S", 0.1818, 0.998, 0.999], ["S", 0.1839, 0.9982, 0.1127], ["Mo", 0.6812, 0.6638, 0.0559], ["S", 0.3485, 0.3315, 0.9995], ["S", 0.3494, 0.3325, 0.1132], ["Mo", 0.8488, 0.9971, 0.0562], ["S", 0.515, 0.664, 0.9988], ["S", 0.5151, 0.6645, 0.1126], ["Mo", 0.6826, 0.1665, 0.056], ["S", 0.348, 0.8304, 0.9987], ["S", 0.3486, 0.8315, 0.1124], ["Mo", 0.8481, 0.4978, 0.0565], ["S", 0.5163, 0.1661, 0.999], ["S", 0.5155, 0.1653, 0.1128], ["Mo", 0.015, 0.8308, 0.0561], ["S", 0.6823, 0.498, 0.9992], ["S", 0.6813, 0.4982, 0.1131], ["Mo", 0.0154, 0.3323, 0.0566], ["S", 0.6833, 0.9993, 0.9992], ["S", 0.6828, 0.9997, 0.112], ["Si", 0.3579, 0.609, 0.3638], ["O", 0.0043, 0.3101, 0.9097], ["O", 0.5877, 0.8686, 0.4751], ["Ti", 0.2608, 0.1246, 0.4296], ["O", 0.9917, 0.6505, 0.4087], ["O", 0.0546, 0.9209, 0.2142], ["O", 0.0381, 0.8618, 0.5671], ["O", 0.9611, 0.2852, 0.3069], ["Si", 0.4637, 0.6566, 0.6745], ["Si", 0.171, 0.02, 0.5692], ["O", 0.5967, 0.5147, 0.4907], ["Si", 0.0938, 0.2464, 0.5436], ["O", 0.8343, 0.412, 0.3452], ["O", 0.2482, 0.2739, 0.7759], ["O", 0.9182, 0.7394, 0.4842], ["Si", 0.8127, 0.7946, 0.3375], ["O", 0.8177, 0.2521, 0.835], ["Ti", 0.0173, 0.9293, 0.8395], ["O", 0.154, 0.2057, 0.4265], ["O", 0.5969, 0.7403, 0.5538], ["O", 0.1616, 0.7636, 0.5086], ["Si", 0.7748, 0.8039, 0.7616], ["Ti", 0.0715, 0.2553, 0.7497], ["Si", 0.7727, 0.158, 0.5323], ["O", 0.7835, 0.4882, 0.8], ["O", 0.3239, 0.5662, 0.6392], ["O", 0.8556, 0.715, 0.7537], ["Ti", 0.5683, 0.4433, 0.6595], ["O", 0.7134, 0.6281, 0.3202], ["Ti", 0.5789, 0.0061, 0.443], ["Si", 0.446, 0.6223, 0.7827], ["Ti", 0.684, 0.9782, 0.7079], ["Si", 0.1825, 0.5673, 0.2726], ["O", 0.6796, 0.5131, 0.5935], ["O", 0.615, 0.4547, 0.722], ["O", 0.4067, 0.8321, 0.5442], ["O", 0.7142, 0.8657, 0.3355], ["O", 0.1796, 0.4255, 0.2515], ["Ti", 0.8037, 0.4357, 0.5927], ["O", 0.51, 0.8988, 0.2955], ["O", 0.2975, 0.5146, 0.4121], ["Si", 0.7376, 0.276, 0.6751], ["O", 0.0579, 0.6415, 0.7715], ["O", 0.727, 0.2997, 0.7327], ["O", 0.7593, 0.9979, 0.8701], ["O", 0.3042, 0.0148, 0.5456], ["O", 0.8778, 0.4018, 0.6475], ["O", 0.6704, 0.0098, 0.5589], ["O", 0.1966, 0.0238, 0.8165], ["O", 0.9628, 0.7425, 0.8402], ["O", 0.2334, 0.0888, 0.2795], ["Si", 0.5843, 0.8926, 0.3453], ["Si", 0.064, 0.0039, 0.2641], ["Si", 0.3017, 0.4257, 0.6133], ["Si", 0.9184, 0.6437, 0.7916], ["O", 0.113, 0.1888, 0.6922], ["O", 0.7687, 0.3149, 0.2542], ["O", 0.4033, 0.9697, 0.4647], ["O", 0.774, 0.8747, 0.7101], ["O", 0.473, 0.3523, 0.3067], ["O", 0.6322, 0.0311, 0.3785], ["Si", 0.9807, 0.7852, 0.4285], ["O", 0.1115, 0.4365, 0.7473], ["O", 0.3578, 0.3371, 0.6508], ["O", 0.8696, 0.7994, 0.3926], ["O", 0.3219, 0.1473, 0.3678], ["O", 0.4215, 0.5057, 0.8231], ["Si", 0.5757, 0.4061, 0.4462], ["Si", 0.5557, 0.5037, 0.3372], ["Si", 0.1484, 0.5646, 0.7859], ["O", 0.5351, 0.8355, 0.2049], ["O", 0.6169, 0.7293, 0.7855], ["O", 0.9278, 0.1785, 0.5371], ["Si", 0.2387, 0.1712, 0.672], ["Si", 0.6597, 0.3755, 0.7651], ["Ti", 0.7969, 0.0888, 0.8077], ["O", 0.0813, 0.4892, 0.8386], ["O", 0.987, 0.9873, 0.8971], ["O", 0.0326, 0.132, 0.2536], ["O", 0.3178, 0.1291, 0.7121], ["O", 0.7214, 0.4013, 0.4418], ["Si", 0.093, 0.28, 0.2829], ["O", 0.7204, 0.1485, 0.4758], ["O", 0.4074, 0.9817, 0.224], ["O", 0.8776, 0.9314, 0.8001], ["O", 0.7099, 0.1208, 0.6655], ["O", 0.2042, 0.2816, 0.3231], ["O", 0.1273, 0.9339, 0.4325], ["O", 0.2868, 0.7068, 0.2428], ["O", 0.951, 0.8887, 0.3027], ["O", 0.4608, 0.771, 0.3794], ["Si", 0.0109, 0.7346, 0.53], ["O", 0.6258, 0.3092, 0.6445], ["O", 0.1411, 0.1281, 0.5373], ["O", 0.0196, 0.2202, 0.8202], ["O", 0.5604, 0.4699, 0.3943], ["O", 0.4342, 0.2569, 0.4569], ["O", 0.4013, 0.4522, 0.5664], ["Ti", 0.3259, 0.1697, 0.7784], ["Si", 0.5643, 0.8588, 0.5346], ["O", 0.5716, 0.6107, 0.6494], ["O", 0.2002, 0.0712, 0.625], ["Ti", 0.885, 0.4594, 0.4083], ["O", 0.5218, 0.8213, 0.6795], ["O", 0.5166, 0.2677, 0.7927], ["Si", 0.8925, 0.385, 0.2946], ["O", 0.4199, 0.5718, 0.7258], ["O", 0.6359, 0.9927, 0.7699], ["Si", 0.3199, 0.8945, 0.5155], ["O", 0.0198, 0.5309, 0.2712], ["O", 0.2292, 0.5905, 0.3299], ["O", 0.1429, 0.3184, 0.5975], ["O", 0.8821, 0.1409, 0.7417], ["O", 0.4537, 0.5688, 0.3301], ["O", 0.9363, 0.5865, 0.5584], ["O", 0.763, 0.2878, 0.5552], ["O", 0.3199, 0.6645, 0.7904], ["Ti", 0.5818, 0.569, 0.5511], ["Si", 0.313, 0.2212, 0.3183], ["Ti", 0.1456, 0.3655, 0.4383], ["O", 0.9916, 0.3817, 0.4255], ["Si", 0.983, 0.3254, 0.8519], ["O", 0.1681, 0.3699, 0.5035], ["Si", 0.4334, 0.8569, 0.2425], ["H", 0.6199, 0.9183, 0.1952], ["H", 0.3439, 0.0035, 0.2416], ["H", 0.6735, 0.269, 0.2658], ["H", 0.9945, 0.8209, 0.2139], ["H", 0.7279, 0.0418, 0.8935], ["H", 0.3428, 0.4132, 0.8155], ["H", 0.0051, 0.2253, 0.918], ["H", 0.8949, 0.9849, 0.8943]]}, "structure_after_r2scan": {"lattice_angstrom": [[11.0, 0.0, 0.0], [-5.5, 9.526, 0.0], [0.0, 0.0, 27.315]], "sites_fractional": [["Mo", 0.1992, 0.6571, 0.0562], ["S", 0.8657, 0.3253, 0.0001], ["S", 0.8659, 0.3246, 0.1143], ["Mo", 0.3668, 0.9908, 0.0558], ["S", 0.0321, 0.657, 0.9994], ["S", 0.0336, 0.6581, 0.1138], ["Mo", 0.2002, 0.1573, 0.0565], ["S", 0.8657, 0.8235, 0.9995], ["S", 0.8659, 0.823, 0.1138], ["Mo", 0.3657, 0.4905, 0.0564], ["S", 0.0329, 0.1572, 0.0004], ["S", 0.0335, 0.1572, 0.114], ["Mo", 0.5323, 0.8231, 0.056], ["S", 0.1986, 0.49, 0.9994], ["S", 0.1997, 0.4913, 0.1139], ["Mo", 0.5327, 0.3241, 0.0564], ["S", 0.1994, 0.9907, 0.9989], ["S", 0.202, 0.9912, 0.1131], ["Mo", 0.6989, 0.6568, 0.0565], ["S", 0.366, 0.324, 0.9992], ["S", 0.3662, 0.3241, 0.1137], ["Mo", 0.8666, 0.9902, 0.0568], ["S", 0.5324, 0.6565, 0.9989], ["S", 0.532, 0.6567, 0.1133], ["Mo", 0.6995, 0.1586, 0.0567], ["S", 0.3658, 0.8231, 0.9987], ["S", 0.3657, 0.8236, 0.1127], ["Mo", 0.8658, 0.4911, 0.057], ["S", 0.5339, 0.1583, 0.999], ["S", 0.5321, 0.1574, 0.1135], ["Mo", 0.0333, 0.8243, 0.0564], ["S", 0.6998, 0.4908, 0.9994], ["S", 0.6985, 0.4904, 0.1139], ["Mo", 0.0324, 0.3243, 0.057], ["S", 0.7004, 0.9917, 0.9995], ["S", 0.6993, 0.9909, 0.113], ["Si", 0.3524, 0.6131, 0.3646], ["O", 0.008, 0.3084, 0.9094], ["O", 0.5836, 0.8695, 0.4757], ["Ti", 0.2529, 0.1296, 0.431], ["O", 0.987, 0.6531, 0.4094], ["O", 0.064, 0.9287, 0.2157], ["O", 0.0349, 0.8671, 0.5667], ["O", 0.9563, 0.2895, 0.3092], ["Si", 0.4597, 0.6593, 0.6742], ["Si", 0.168, 0.0251, 0.5684], ["O", 0.5919, 0.5187, 0.4913], ["Si", 0.0888, 0.2509, 0.5437], ["O", 0.8281, 0.4155, 0.3458], ["O", 0.246, 0.2774, 0.7746], ["O", 0.9131, 0.7429, 0.4845], ["Si", 0.8069, 0.796, 0.3375], ["O", 0.8184, 0.253, 0.8349], ["Ti", 0.014, 0.9339, 0.8387], ["O", 0.1441, 0.2083, 0.4273], ["O", 0.5889, 0.7418, 0.5557], ["O", 0.157, 0.7663, 0.5086], ["Si", 0.7707, 0.8062, 0.761], ["Ti", 0.0668, 0.2559, 0.749], ["Si", 0.7668, 0.1604, 0.5324], ["O", 0.7789, 0.4915, 0.8004], ["O", 0.3198, 0.5695, 0.6389], ["O", 0.8527, 0.7181, 0.7533], ["Ti", 0.5643, 0.4465, 0.6598], ["O", 0.707, 0.6291, 0.3214], ["Ti", 0.5746, 0.006, 0.4427], ["Si", 0.4421, 0.6251, 0.7822], ["Ti", 0.6786, 0.98, 0.7074], ["Si", 0.177, 0.5699, 0.2735], ["O", 0.6727, 0.5134, 0.5943], ["O", 0.6099, 0.4578, 0.7226], ["O", 0.4019, 0.8361, 0.5445], ["O", 0.7083, 0.8666, 0.3368], ["O", 0.1736, 0.4275, 0.253], ["Ti", 0.7993, 0.4396, 0.5928], ["O", 0.5053, 0.8988, 0.2954], ["O", 0.2924, 0.5188, 0.4132], ["Si", 0.7318, 0.2784, 0.6754], ["O", 0.0528, 0.642, 0.7724], ["O", 0.7227, 0.3026, 0.7332], ["O", 0.7545, 0.9961, 0.8691], ["O", 0.3003, 0.0196, 0.5442], ["O", 0.8719, 0.4056, 0.648], ["O", 0.6664, 0.0122, 0.5592], ["O", 0.1924, 0.0256, 0.8148], ["O", 0.9575, 0.7466, 0.8401], ["O", 0.2258, 0.0913, 0.282], ["Si", 0.5788, 0.8944, 0.3453], ["Si", 0.0595, 0.0072, 0.265], ["Si", 0.2972, 0.4283, 0.6134], ["Si", 0.9142, 0.6469, 0.7919], ["O", 0.1072, 0.1877, 0.6917], ["O", 0.7669, 0.3182, 0.2539], ["O", 0.3991, 0.9699, 0.4642], ["O", 0.7684, 0.8753, 0.7094], ["O", 0.4657, 0.3551, 0.3078], ["O", 0.6285, 0.0341, 0.3782], ["Si", 0.9763, 0.7885, 0.4287], ["O", 0.1072, 0.4378, 0.7469], ["O", 0.3533, 0.3412, 0.6513], ["O", 0.8663, 0.8032, 0.3926], ["O", 0.3168, 0.1537, 0.3699], ["O", 0.4187, 0.5092, 0.8228], ["Si", 0.5685, 0.4083, 0.4469], ["Si", 0.5488, 0.5061, 0.3379], ["Si", 0.1438, 0.5649, 0.7859], ["O", 0.5382, 0.8274, 0.2082], ["O", 0.6132, 0.732, 0.7853], ["O", 0.923, 0.1832, 0.5368], ["Si", 0.2356, 0.1742, 0.6717], ["Si", 0.6554, 0.3788, 0.7654], ["Ti", 0.7936, 0.0891, 0.8074], ["O", 0.0806, 0.4879, 0.8385], ["O", 0.987, 0.9929, 0.8962], ["O", 0.0252, 0.1342, 0.2553], ["O", 0.3164, 0.133, 0.7116], ["O", 0.7142, 0.4033, 0.4424], ["Si", 0.0864, 0.2822, 0.2845], ["O", 0.7142, 0.1497, 0.4759], ["O", 0.4123, 0.9814, 0.2218], ["O", 0.8736, 0.9349, 0.799], ["O", 0.705, 0.124, 0.6653], ["O", 0.1975, 0.285, 0.325], ["O", 0.1227, 0.9372, 0.4334], ["O", 0.2826, 0.7081, 0.2435], ["O", 0.9423, 0.8893, 0.302], ["O", 0.4555, 0.7753, 0.3804], ["Si", 0.0068, 0.7388, 0.53], ["O", 0.6189, 0.3102, 0.6454], ["O", 0.1364, 0.1329, 0.5369], ["O", 0.018, 0.2187, 0.8194], ["O", 0.5516, 0.4719, 0.3953], ["O", 0.4268, 0.2603, 0.4586], ["O", 0.3965, 0.4522, 0.5665], ["Ti", 0.3226, 0.1723, 0.7779], ["Si", 0.5591, 0.8612, 0.5351], ["O", 0.5681, 0.6143, 0.6489], ["O", 0.2001, 0.0768, 0.6241], ["Ti", 0.8783, 0.4623, 0.4088], ["O", 0.5164, 0.8237, 0.6793], ["O", 0.5131, 0.2706, 0.7933], ["Si", 0.8874, 0.388, 0.2952], ["O", 0.4166, 0.574, 0.7254], ["O", 0.6314, 0.9948, 0.7693], ["Si", 0.3155, 0.8975, 0.5149], ["O", 0.0144, 0.534, 0.2723], ["O", 0.2233, 0.5944, 0.331], ["O", 0.1379, 0.3212, 0.5979], ["O", 0.8774, 0.1416, 0.7412], ["O", 0.4478, 0.5725, 0.3311], ["O", 0.9315, 0.5913, 0.559], ["O", 0.7561, 0.2898, 0.5556], ["O", 0.3154, 0.6663, 0.7897], ["Ti", 0.5768, 0.5717, 0.5517], ["Si", 0.3062, 0.2244, 0.3196], ["Ti", 0.1393, 0.37, 0.4389], ["O", 0.9841, 0.3836, 0.4264], ["Si", 0.9835, 0.324, 0.8522], ["O", 0.1637, 0.3762, 0.5041], ["Si", 0.4331, 0.8542, 0.2416], ["H", 0.6014, 0.8984, 0.1856], ["H", 0.3207, 0.9731, 0.2223], ["H", 0.6727, 0.249, 0.2626], ["H", 0.9784, 0.8583, 0.2005], ["H", 0.7161, 0.0304, 0.8936], ["H", 0.3379, 0.4172, 0.8166], ["H", 0.0102, 0.225, 0.9189], ["H", 0.8928, 0.9859, 0.8945]]}, "definitions": "The barrier for holes is the channel's valence edge less the insulator's, and that for electrons is the insulator's conduction edge less the channel's. By our own rule, the glass's valence edge passes over one filled level for every 20 anions, which in oxides usually puts it 0.2 to 0.7 eV under the highest, and with nitrogen can put it further. Its conduction edge passes over up to as many empty levels that are spread over fewer than ten atoms.", "run_times": ["r²SCAN and HSE06 on the channel in our DFT code, 2 runs (3 to 12 atoms): 8 to 30 s each on 16 vCPUs (AMD EPYC, Intel Xeon).", "melt, quench and vibrations of the glass with PET-MAD, 6 runs (111 atoms): 951 to 2,157 s each on 4 vCPUs (AMD EPYC, Intel Xeon).", "r²SCAN relaxation of the glass in our DFT code, 6 runs (111 atoms): 108 to 285 s each on 16 vCPUs (AMD EPYC).", "levels of the glass in our DFT code, once with HSE06 and twice with dielectric-dependent PBE0, 6 runs (111 atoms): 272 to 908 s each on 16 vCPUs (AMD EPYC, Intel Xeon).", "melt and quench of the film with PET-MAD, 16 runs (132 atoms): 1,597 to 3,472 s each on 4 vCPUs (AMD EPYC).", "relaxation of the sheet on the film with PET-MAD and D3, 16 runs (168 atoms): 308 to 651 s each on 4 vCPUs (AMD EPYC).", "r²SCAN+rVV10 relaxation of the stack in our DFT code, 16 runs (168 atoms): 65 to 126 s each on 16 vCPUs (AMD EPYC)."]}